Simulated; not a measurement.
{"formula": "Cu2CdGeTe4", "space_group": "I-42m", "property": "core-level shift in X-ray photoemission", "of": {"line": "Te 3d", "reference": "NiTe₂, in space group 164"}, "method": {"name": "r²SCAN without spin–orbit coupling, with a core electron taken out of one atom in a supercell of 64 atoms, and the valence electrons relaxed (ΔSCF). Our own script subtracts the reference crystal's result", "program": "VASP 6.6.1, with our DFT code and pydefect 0.10.1 for a charged supercell's images", "known_error": "In our tests on 31 lines of mostly covalent crystals with a gap and no oxygen or halogen, it missed the measured shifts by 0.3 eV on average, usually too high, and by about 0.9 in diamond, AlN and ZnS, while in ionic oxides most shifts were about 1 eV too high."}, "notes": ["The hole leaves the supercell charged. The screening part includes a correction of +0.11 eV for its periodic images, with the electrons' permittivity of 14.5 to 16.5 that our DFT code gives in r²SCAN.", "Counted from the valence band's top, as the known error's measurements of such crystals are too, a shift tells as much of that top as of the atom's charge. Counted from the Fermi level, as most spectra are, the line would lie higher by up to that top's real distance from the conduction band. The top is r²SCAN's, whose error differs between kinds of state, so a small shift between two crystals with unlike tops may be the functional's.", "If the valence band's top is mainly of the p states of Te, spin–orbit coupling would raise it, and the shift with it, by tenths of an eV.", "A positive shift is a higher binding energy than the reference's. The initial-state part is from the level's depth in the ground state, and the screening part is positive where the hole is screened less well than in the reference. Satellites, vibrations and surfaces are left out.", "The level's depth is from the crystal's own cell, and the screening part from two runs of the supercell with the same settings, with the hole and without. There the hole's atom is a species of its own, and the others may have softer PAW files.", "The reference was calculated at its measured structure.", "The remaining notes are on the crystal's structure and ground state.", "r²SCAN+rVV10 puts Cu's and Ag's filled d levels too high, so such a compound's gap is typically 0.6 to 1.1 eV too narrow, and can close.", "With spin–orbit coupling a gap in r²SCAN+rVV10 is usually too narrow, so it needn't be nearer the real one than the gap without."], "structure": {"cell": {"a": 6.151, "c": 11.914}, "sites": [["Cu", "4d", 0, 0.5, 0.25], ["Cd", "2a", 0, 0, 0], ["Ge", "2b", 0, 0, 0.5], ["Te", "8i", 0.2359, 0.2359, 0.3623]], "relaxed_in": "r²SCAN+rVV10", "starting_structure": "a calculated one from the Materials Project"}, "values": {"binding_energy_from_the_valence_band_top_eV": 572.92, "binding_energy_shift_eV": 0.3, "initial_state_part_eV": -0.39, "screening_part_eV": 0.69, "counted_from": "the valence band's top", "reference_counted_from": "the Fermi level"}, "ground_state": {"method": "r²SCAN+rVV10", "program": "our DFT code", "energy_above_hull_meV_per_atom": 13, "magnetic_order": "none"}, "run_times": {"this_property": ["Our DFT code, r²SCAN DFPT permittivity and Born charges with their ground state (8 atoms, 147 k-points, 10×10×10 k-mesh for the density and further k-points of its own for the field's response): 66 s on 16 vCPUs (AMD EPYC).", "pydefect, image-charge correction: 2 s on 4 vCPUs (AMD EPYC).", "Its runs, timed or not, include those on its reference."]}}